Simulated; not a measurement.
{"formula": "La2NiSnO6", "space_group": "R-3", "property": "band gap and magnetic moments under pressure", "method": {"name": "r²SCAN+U (U = 2.4 eV on Ni), from cells of slightly less and more volume with the shape and atoms relaxed, at 0 K", "program": "dft", "known_error": "In our tests of r²SCAN on nine mostly stiff crystals without moments, the gap's dE/d ln V was on average 1.0 eV from the measured one and its dE/dP 7 meV per GPa, though a soft crystal's error per GPa can be many times that, and those tests say nothing of a magnet's slopes."}, "notes": ["The slopes leave out spin–orbit coupling, which can change them.", "The remaining notes are on the crystal's structure and ground state.", "In our tests on oxides of divalent Mn or Ni, the gap in r²SCAN with a U was mostly too narrow, by up to 1.8 eV.", "r²SCAN+U can choose the wrong magnetic order, or give one to a crystal that really has none."], "caution": "Some of these results are doubtful; see the notes after them.", "values": {"gap_slope_with_pressure_meV_per_GPa": null, "gap_slope_with_log_volume_eV": null, "least_direct_gap_slope_with_log_volume_eV": null, "log_moment_slope_with_log_volume": null, "hydrostatic_bulk_modulus_GPa": null}, "structure": {"cell": {"a": 5.72, "c": 13.615}, "sites": [["La", "6c", 0, 0, 0.249], ["Ni", "3a", 0, 0, 0], ["Sn", "3b", 0, 0, 0.5], ["O", "18f", 0.0032, 0.4174, 0.2503]], "relaxed_in": "r²SCAN+U (U = 2.4 eV on Ni)", "starting_structure": "a calculated one from the Alexandria database"}, "ground_state": {"method": "r²SCAN+U", "program": "dft", "energy_above_hull_meV_per_atom": 20, "band_gap_eV": 3.66, "band_gap_with_spin_orbit_eV": 3.65, "magnetic_order": "antiferromagnetic"}, "notes_on_the_results": {"notes": ["Under pressure the cell has a strain that costs next to nothing, so no slope is given.", "Its elastic constants didn't settle whether the structure is mechanically stable, and these results are for it with its symmetry kept.", "The remaining notes are on the crystal's structure and ground state.", "Another structure of this formula, one from Alexandria in space group P2_1/c, lies 16 meV per atom below the crystal.", "In rougher runs, whose k-points may differ, another magnetic order lies only 0.4 meV per Ni above the one that is given, and has a gap in r²SCAN+U that is about 0.4 eV wider."]}, "run_times": {"this_property": ["r²SCAN+U relaxation in a fixed cell, 7 runs (20 atoms, 150 k-points, spin-polarised): from 59 s (7 steps) to 5.1 min (8 steps) on 16 vCPUs, summing to 19 min."]}}